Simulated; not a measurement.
{"formula": "Ni2Rh2Zn", "space_group": "C2/m", "property": "magnetocrystalline anisotropy and orbital moments", "method": {"name": "r²SCAN with spin–orbit coupling, in the projected form, by second variation, summed by tetrahedra, without the spins' canting", "program": "dft", "known_error": "On 20 ferromagnetic metals in our tests, given their measured structures and orders, it had the measured easy direction for 16 and the anisotropy constant within a factor of two for 10, but another order can reverse its sign. r²SCAN has no unique form for spins that can tilt. On 60 random magnets with small cells, in the DFT code but with smearing, older PAW data and coarser k-meshes, the spin–orbit part in its multicollinear form, which we trust less, differed from the projected form's by a median of 21%, and had the other sign for 6."}, "notes": ["The anisotropy field is 2K/M, the magnetic hardness is √(K/μ₀M²), and the bound on the energy product is for a coercivity as large as that field.", "The anisotropy is for 0 K, and includes the dipolar energy. We haven't tested the orbital moments against measurements.", "The remaining notes are on the crystal's structure and ground state.", "r²SCAN can give a metal moments that are too large, or that the real one lacks, and can choose the wrong order."], "values": {"anisotropy_constant_MJ_per_m3": 0.41, "anisotropy_energy_meV_per_magnetic_atom": 0.04, "easy_axis": "[401]", "hard_axis": "[0.42 0 1]", "direction_is_clear_of_the_k_point_error": true, "anisotropy_field_T": 2.2, "magnetic_hardness_parameter": 1.56, "bound_on_the_energy_product_kJ_per_m3": 42, "spin_magnetisation_T": 0.46, "orbital_moments_μB": {"spins along [401]": {"Ni": 0.046, "Rh": 0.025}, "spins along b": {"Ni": 0.046, "Rh": 0.041}}}, "structure": {"cell": {"a": 8.098, "b": 3.687, "c": 5.784, "beta": 133.79}, "sites": [["Ni", "4i", 0.1976, 0, 0.5965], ["Rh", "4i", 0.405, 0, 0.2064], ["Zn", "2a", 0, 0, 0]], "relaxed_in": "r²SCAN", "starting_structure": "a calculated one from the Alexandria database"}, "ground_state": {"method": "r²SCAN", "program": "dft", "energy_above_hull_meV_per_atom": 66, "magnetic_order": "ferromagnetic"}, "notes_on_the_results": {"notes": ["Spin–orbit coupling is added to the collinear state by second variation. In r²SCAN the spin moments within atomic spheres are Ni 0.80, Rh 0.53 μB. The magnetic atoms are taken to be those of Ni and Rh.", "The easiest direction is [401]. Spins along b cost 0.0396 meV per magnetic atom more, and along [0.42 0 1], the hardest, 0.1281. The barrier between the first two is K = 0.41 MJ/m³, to within about 0.11 from the k-points and how they are summed.", "In meV per magnetic atom, the energy along b less that along [401] is made of +0.047 from spin–orbit coupling in second variation with smearing, −0.008 from removing the smearing and +0.000 from the dipolar fields between the atoms (without a sample's shape). Half the change in each element's spin–orbit energy is Ni +0.030, Rh +0.013, Zn +0.002. That splits what two elements cause together equally between them, and would add up to the first part if second order were exact.", "Orbital moments are means over a site's atoms, projected on orthogonalised (Löwdin) atomic orbitals, in second variation, and positive where parallel to the atom's spin.", "The dipolar part is summed over the spin density of the run without spin–orbit coupling. It leaves out each atom's field on itself, taking an atom to be all the points that lie nearest to it.", "In its projected form, r²SCAN sees the spin density only along the direction that is being tested, so a tilt of the spins away from that direction has no exchange field. Symmetry lets the spins cant when they lie along some of these directions. The projected form leaves out the energy of that canting, which can exceed the whole anisotropy, and reverse its sign.", "The finest k-mesh has 5,600 points. The directions' energies are summed on it by tetrahedra, which have no smearing but converge more slowly with the k-mesh. The density, the spin and orbital moments and the elements' shares have a Gaussian smearing of 0.1 eV. The PAW data and the cutoff, of 528 eV, are the defaults of the DFT code."]}, "run_times": {"this_property": ["r²SCAN single point (5 atoms, 700 k-points, spin-polarised): 32 s on 4 vCPUs (Intel Xeon).", "NumPy and SciPy, dipolar sum over the spin density: 2 s on 4 vCPUs (Intel Xeon).", "r²SCAN single point with force-theorem magnetic anisotropy, continued from the converged state (5 atoms, 700 k-points, 5,600-point k-mesh for the non-self-consistent bands, spin-polarised): 5.0 min on 4 vCPUs (Intel Xeon).", "Together these used 22 vCPU-minutes."]}}